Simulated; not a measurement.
{"formula": "PtTeS", "space_group": "P3m1", "property": "band gap", "method": {"name": "HSE06, without phonons or spin–orbit coupling, but for the values that name the coupling", "program": "dft", "known_error": "In our tests HSE06 closed several narrow gaps, of up to 0.3 eV, and an optical one of 0.75 eV. A zero can also be false where the real crystal has a lower symmetry."}, "notes": ["The calculation keeps the crystal's symmetry, so it could miss a gap that needs orbitals or charges to order, or atoms to pair."], "structure": {"cell": {"a": 3.827, "c": 4.959}, "sites": [["Pt", "1a", 0, 0, 0], ["Te", "1b", "1/3", "2/3", 0.2857], ["S", "1c", "2/3", "1/3", 0.7638]], "relaxed_in": "r²SCAN+rVV10", "starting_structure": "a calculated one from the Alexandria database"}, "values": {"band_gap_eV": 0.0, "band_gap_with_spin_orbit_eV": 0.0}, "ground_state": {"method": "r²SCAN+rVV10", "program": "dft", "energy_above_hull_meV_per_atom": 54, "band_gap_eV": 0.0, "band_gap_with_spin_orbit_eV": 0.0, "magnetic_order": "none"}, "notes_on_the_results": {"notes": ["When HSE06 is made self-consistent with spin–orbit coupling, there is still no gap."]}, "run_times": {"this_property": ["HSE06 single point with band energies (3 atoms, 288 k-points, bands at 3 k-points): 16 s on 16 vCPUs (AMD EPYC).", "HSE06 single point (3 atoms, 288 k-points): 9 s on 16 vCPUs (AMD EPYC).", "r²SCAN+SOC single point with band energies (3 atoms, 525 k-points, with a search for the band edges over many further k-points): 13 s on 4 vCPUs (AMD EPYC).", "HSE06+SOC single point with band energies (3 atoms, 288 k-points, bands at 2 k-points): 1.8 min on 16 vCPUs (AMD EPYC).", "r²SCAN single point, 2 runs (3 atoms): 4 s (144 k-points) and 20 s (3,888 k-points) on 4 vCPUs (AMD EPYC).", "r²SCAN single point with band energies (3 atoms, 800 k-points, bands at 406 k-points): 12 s on 4 vCPUs (AMD EPYC).", "Together these used 38 vCPU-minutes."]}}